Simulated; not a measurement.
{"formula": "Na2GdTbO4", "space_group": "I-4m2", "property": "magnetic ground state among collinear orders", "method": {"name": "r²SCAN", "program": "our DFT code", "known_error": "On compounds whose moments are Gd's in our tests, it told rightly whether a magnet has a net moment or is an antiferromagnet in 74 of 88, and gave a net moment to 14 of the 68 antiferromagnets. Its competing phases and elements may have used any of our builds. Put on one zero, their energies agreed within 0.13 meV per atom in nine of ten, but about one magnetic run in fifty ended in another state."}, "notes": ["The moments are spins alone, and a site's is that within a sphere whose radius is about 0.4 of its atom's shortest bond.", "Tb is calculated as trivalent, with its 4f electrons held in the core, so their moment and levels are left out. Its PAW file is pslibrary's, regenerated with an added f projector that was set by agreement with VASP.", "Tb's filled 4f level can really lie above the anions' bands, and narrow the gap greatly.", "The gap in r²SCAN is usually too narrow, unless a real 4f level lies inside it."], "caution": "Some of these results are doubtful; see the notes after them.", "values": {"magnetic_order_without_the_4f_moments_of_Tb": "antiferromagnetic", "kind_of_order_is_decided_in_this_method": true, "net_moment_without_the_4f_moments_of_Tb_μB_per_formula_unit": 0.0, "site_moments_without_the_4f_moments_of_Tb_μB": {"Gd": [6.86, -6.86]}, "list_of_orders": [{"order": "the ground state's order (spins opposed in all of the Gd–Gd pairs at 4.63 Å and half at 6.15 Å)", "energy_meV_per_magnetic_atom": -1.2}, {"order": "spins opposed in half of the Gd–Gd pairs at 4.63 Å and half at 6.15 Å", "energy_meV_per_magnetic_atom": -0.6}, {"order": "spins opposed in none of the Gd–Gd pairs at 4.63 Å and all at 6.15 Å", "energy_meV_per_magnetic_atom": 0.0}, {"order": "parallel spins", "energy_meV_per_magnetic_atom": 0}]}, "structure": {"cell": {"a": 4.631, "c": 10.413}, "sites": [["Na", "2a", 0, 0, 0], ["Na", "2c", 0, 0.5, 0.25], ["Gd", "2b", 0, 0, 0.5], ["Tb", "2d", 0, 0.5, 0.75], ["O", "4e", 0, 0, 0.2764], ["O", "4f", 0, 0.5, 0.5296]], "relaxed_in": "r²SCAN", "starting_structure": "a calculated one from the Open Quantum Materials Database"}, "ground_state": {"method": "r²SCAN", "program": "our DFT code", "energy_above_hull_meV_per_atom": 1}, "notes_on_the_results": {"notes": ["By their coarse meshes of k-points, the list's energies can be several meV off.", "Spins are opposed in all of the Gd–Gd pairs at 4.63 Å and in half at 6.15 Å. The spins form alternating (110) layers, 3.3 Å apart. The pairs that O bridges at over 140° are Gd–O–Gd at 4.63 Å (165°), all opposed.", "This is the lowest state found from four collinear starts. The list's distances and energies, per Gd, are from rougher runs with fewer k-points, on the structure relaxed from parallel spins. With the full k-points, and relaxed only where that promised a gain, this state lies 1.2 meV per Gd below parallel spins. Relaxing this order promised next to no gain, so its structure is the one to which the parallel start relaxed."]}}